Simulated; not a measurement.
{"formula": "Cs2NaTaSe4", "space_group": "Fddd", "property": "electric field gradients and quadrupole couplings", "method": {"name": "r²SCAN+rVV10", "program": "dft", "known_error": "In our tests on 74 crystals, 83 quadrupole couplings of various elements lay typically 10% from the measured ones, and within 25% four times in five, though small ones can be far off."}, "notes": ["The gradients are for atoms at rest. Vzz is the tensor's principal value of largest size. A coupling is the size of eQVzz/h, for the isotope's tabulated quadrupole moment Q (Stone, IAEA, INDC(NDS)-0833, 2021).", "Spin–orbit coupling is left out, which can move the gradients at and beside Ta. In our tests it moved some heavy elements' by next to nothing, and Bi's in Bi₂Se₃ by over half.", "The remaining notes are on the crystal's structure and ground state.", "The gap in r²SCAN+rVV10 is typically 20 to 30% too narrow, by our tests."], "values": {"sites": {"Cs": {"Vzz_1e21_V_per_m2": 4.86, "asymmetry": 0.47, "isotope": "133Cs", "quadrupole_coupling_size_MHz": 0.403, "highest_NQR_line_MHz": 0.084}, "Na": {"Vzz_1e21_V_per_m2": -1.1, "asymmetry": 0.12, "Vzz_axis": "along a", "isotope": "23Na", "quadrupole_coupling_size_MHz": 2.77, "highest_NQR_line_MHz": 1.39}, "Ta": {"Vzz_1e21_V_per_m2": -2.95, "asymmetry": 0.62, "isotope": "181Ta", "quadrupole_coupling_size_MHz": 226, "highest_NQR_line_MHz": 46.6}, "Se": {"Vzz_1e21_V_per_m2": 0.89, "asymmetry": 0.64}}}, "structure": {"origin_choice": 2, "cell": {"a": 6.784, "b": 14.208, "c": 24.819}, "sites": [["Cs", "16g", 0.125, 0.125, 0.4445], ["Na", "8a", 0.125, 0.125, 0.125], ["Ta", "8b", 0.125, 0.125, 0.625], ["Se", "32h", 0.0767, 0.2763, 0.9311]], "relaxed_in": "r²SCAN+rVV10", "starting_structure": "a calculated one, made by putting other elements into a structure from the Materials Project or the Crystallography Open Database and relaxing it with the learned potential PET-OMat"}, "ground_state": {"method": "r²SCAN+rVV10", "program": "dft", "energy_above_hull_meV_per_atom": 27, "magnetic_order": "none"}, "run_times": {"this_property": ["r²SCAN+rVV10 single point with electric field gradients (16 atoms, 81 k-points): 17 s on 16 vCPUs (Intel Xeon)."]}}